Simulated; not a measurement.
{"formula": "K2BiPuO6", "space_group": "Fm-3m", "property": "magnetic ground state among collinear orders", "method": {"name": "r²SCAN", "program": "dft", "known_error": "On compounds of Ce, Yb and the actinides in our tests, it told rightly whether a magnet has a net moment or is an antiferromagnet in 29 of 41, and gave moments to 30 of 43 that have no magnetic order."}, "notes": ["The moments are spins alone, and a site's is that within a sphere whose radius is about 0.4 of its atom's shortest bond.", "The values with spin–orbit coupling rest on a further run, with no atom moved and the spins started along c. All the others leave it out. A small change in an actinide's spin doesn't show that the coupling matters little.", "A partly filled 5f shell has several states in r²SCAN, and a calculation can end in one that is up to 0.1 eV per atom above the lowest, with another gap and another ranking of the magnetic orders.", "The moments on plutonium are the spins alone, without the orbital moment, which opposes the spin and is usually as large or larger. The real moments on plutonium, and their order, may be quite different, or they may vanish.", "The fillings of the 5f orbitals in these states weren't compared, so some of the difference between them may not be a coupling of the spins.", "r²SCAN puts the filled 5f levels of plutonium too high and the empty ones too low, so the real gap may be much wider than r²SCAN's, as it was by 1.5 to 2 eV in our tests of three dioxides.", "The ground state's two gaps alone don't show whether spin–orbit coupling has inverted the bands.", "With spin–orbit coupling a gap in r²SCAN is usually too narrow, unless the bands are inverted, so it needn't be nearer the real one than the gap without."], "caution": "Some of these results are doubtful; see the notes after them.", "values": {"magnetic_order": "antiferromagnetic", "kind_of_order_is_decided_in_this_method": true, "net_moment_μB_per_formula_unit": 0.0, "site_moments_μB": {"Pu": [1.3, -1.3], "O": [0.06, -0.06]}, "with_spin_orbit": {"sizes_of_spin_moments_μB": {"Pu": 1.19}}, "without_it_on_the_same_k_points": {"sizes_of_spin_moments_μB": {"Pu": 1.3}}, "list_of_orders": [{"order": "the ground state's order (spins opposed in half of the Pu–Pu pairs at 6.09 Å)", "energy_meV_per_magnetic_atom": -26}, {"order": "spins opposed in 2/3 of the Pu–Pu pairs at 6.09 Å", "energy_meV_per_magnetic_atom": -8.6}, {"order": "parallel spins", "energy_meV_per_magnetic_atom": 0}, {"order": "no moments", "energy_meV_per_magnetic_atom": 704}]}, "structure": {"cell": {"a": 8.607}, "sites": [["K", "8c", 0.25, 0.25, 0.25], ["Bi", "4a", 0, 0, 0], ["Pu", "4b", 0.5, 0.5, 0.5], ["O", "24e", 0.2665, 0, 0]], "relaxed_in": "r²SCAN", "starting_structure": "a calculated one from the Alexandria database"}, "ground_state": {"method": "r²SCAN", "program": "dft", "energy_above_hull_meV_per_atom": 2}, "notes_on_the_results": {"notes": ["By their coarse meshes of k-points, the list's energies can be several meV off.", "Spins are opposed in half of the Pu–Pu pairs at 6.09 Å and in all at 8.61 Å. The spins form alternating (111) layers, 5.0 Å apart. With its spins parallel, the net moment is 1.00 μB per formula unit, which counts the spin outside the spheres too.", "This is the lowest state found from four collinear starts. The list's distances and energies, per Pu, are from rougher runs with fewer k-points, on the structure relaxed from parallel spins. With the two compared states relaxed and with the full k-points, this state lies 26 meV per Pu below parallel spins. In the list, the state at +704 is a metal."]}}